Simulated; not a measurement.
{"formula": "Cs3KI4", "space_group": "Cmmm", "property": "spin–orbit splittings at the band edges", "method": {"name": "r²SCAN with spin–orbit coupling", "program": "dft", "known_error": "In our tests on 11 semiconductors with no atom heavier than tellurium, r²SCAN's split-off energies were typically 5% under the measured ones (in Carrier and Wei, arXiv:cond-mat/0403409), while its gaps are usually too narrow, and its spin splittings have had only one test against measurement (Sakano et al., arXiv:1205.3005)."}, "notes": ["The bands, and so the gap, were made self-consistent with spin–orbit coupling, with no atom moved.", "The crystal has an inversion, which with time reversal keeps every level twofold, so no band's spins are split.", "The remaining notes are on the crystal's structure and ground state.", "The gap of a halide in r²SCAN+rVV10 is typically 25 to 35% too narrow, by our tests.", "With spin–orbit coupling a gap in r²SCAN+rVV10 is usually too narrow, so it needn't be nearer the real one than the gap without."], "caution": "Some of these results are doubtful; see the notes after them.", "values": {"r²SCAN_gap_without_the_coupling_eV": 4.5, "r²SCAN_gap_with_the_coupling_eV": 4.19, "valence_top_at": "Γ", "conduction_bottom_at": "Γ", "valence_spin_splitting_meV": 0, "valence_spin_splitting_coefficient_α_eV_Å": 0, "conduction_spin_splitting_meV": 0, "conduction_spin_splitting_coefficient_α_eV_Å": 0}, "structure": {"cell": {"a": 10.665, "b": 15.038, "c": 5.305}, "sites": [["Cs", "2a", 0, 0, 0], ["Cs", "4f", 0.25, 0.25, 0.5], ["K", "2b", 0.5, 0, 0], ["I", "4h", 0.2672, 0, 0.5], ["I", "4i", 0, 0.2596, 0]], "relaxed_in": "r²SCAN+rVV10", "starting_structure": "a calculated one from the Alexandria database"}, "ground_state": {"method": "r²SCAN+rVV10", "program": "dft", "energy_above_hull_meV_per_atom": 43, "magnetic_order": "none"}, "notes_on_the_results": {"notes": ["Without the coupling, the valence edge at Γ has three levels within 5.8 meV. With it, the second pair of levels there lies 12 meV lower than the first, and the third 199 meV lower. The closest fit to one threefold level has a split-off energy of 193 meV. That doesn't count as a value, since without the coupling another level lies only 167 meV beyond them, and may be among those pairs.", "Without the coupling, the conduction edge isn't a threefold level that lies clear of the other bands, so it gets no split-off energy."]}, "run_times": {"this_property": ["r²SCAN single point, 2 runs (8 atoms): 10 s (32 k-points) and 16 s (96 k-points) on 4 vCPUs (Intel Xeon).", "r²SCAN single point with band energies, 2 runs (8 atoms, 32 k-points): 12 s (bands at 4 k-points) and 19 s (bands at 48 k-points) on 4 vCPUs (Intel Xeon).", "r²SCAN+SOC single point with band energies (8 atoms, 32 k-points, with a search for the band edges over many further k-points): 8 s on 16 vCPUs (AMD EPYC).", "Together these used 5.9 vCPU-minutes."]}}